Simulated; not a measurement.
{"formula": "Mg3Cu7Zn2", "space_group": "R-3m", "property": "plasma frequency and Fermi velocity", "method": {"name": "r²SCAN", "program": "The DFT code and BoltzTraP2 26.3.1", "known_error": "In our tests on 28 metals, its plasma frequencies missed the measured ones by 13% in the median and were mostly too high, most of all in the magnets Fe and FeSn, at 1.7 and 2.6 times the measured."}, "notes": ["BoltzTraP2 interpolated the bands from 2480 irreducible k-points. The sums over the Fermi surface are at 300 K, without spin–orbit coupling. The plasma frequency is Drude's, unscreened. All electrons are taken to have one mean free path λ, which isn't calculated. Correlations that make electrons heavier are left out."], "values": {"plasma_frequency_eV": 6.8, "rms_fermi_velocity_1e5_m_per_s": 8.23, "resistivity_times_mean_free_path_1e-16_ohm_m2": 9.55, "lowest_plasma_frequency_eV": 6.19, "highest_plasma_frequency_eV": 7.88, "resistivity_times_mean_free_path_along_best_axis_1e-16_ohm_m2": 7.35, "resistivity_times_mean_free_path_along_worst_axis_1e-16_ohm_m2": 11.2}, "structure": {"cell": {"a": 4.954, "c": 23.995}, "sites": [["Mg", "3a", 0, 0, 0], ["Mg", "6c", 0, 0, 0.1431], ["Cu", "3b", 0, 0, 0.5], ["Cu", "18h", 0.1653, 0.8347, 0.2484], ["Zn", "6c", 0, 0, 0.3332]], "relaxed_in": "r²SCAN", "starting_structure": "a calculated one from the Alexandria database"}, "ground_state": {"method": "r²SCAN", "program": "dft", "energy_above_hull_meV_per_atom": 40, "magnetic_order": "none"}, "notes_on_the_results": {"notes": ["The plasma frequency is 6.19 eV in the ab plane and 7.88 along c, with a root mean square of 6.80. On their own k-mesh, these sums have 0.37 states per eV and atom at the Fermi level.", "The resistivity times λ is 11.2 × 10⁻¹⁶ Ω m² in the ab plane and 7.35 along c, with a harmonic mean of 9.55."]}, "run_times": {"this_property": ["r²SCAN single point with band energies (12 atoms, 256 k-points, bands at 58 k-points): 21 s on 4 vCPUs (Intel Xeon).", "r²SCAN single point with band energies, 11 runs (12 atoms, 256 k-points): from 7 s (bands at 132 k-points) to 48 s (bands at 827 k-points) on 16 vCPUs, summing to 3.6 min.", "BoltzTraP2, band interpolation and Boltzmann transport, 5 runs (12 atoms, 7 bands): from 13 s (396 irreducible k-points) to 54 s (2,480 irreducible k-points) on 4 vCPUs (AMD EPYC), summing to 2.0 min.", "Together these used 67 vCPU-minutes."]}}